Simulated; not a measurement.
{"formula": "Y5RuIn4", "space_group": "P4/mmm", "property": "electric field gradients and quadrupole couplings", "method": {"name": "r²SCAN", "program": "dft", "known_error": "In our tests on 74 crystals, none a known magnet or with a U, 83 quadrupole couplings lay typically 10% from the measured ones, but small ones can be far off, and in four salts with nearly degenerate d orbitals Fe's Mössbauer splittings were mostly 1.6 to 3 times too large."}, "notes": ["The gradients are for atoms at rest. Vzz is the tensor's principal value of largest size. A coupling is the size of eQVzz/h, for the isotope's tabulated quadrupole moment Q (Stone, IAEA, INDC(NDS)-0833, 2021). A site's number counts its element's sites in the structure's order.", "Spin–orbit coupling is left out, which can move the gradients at and beside In. In our tests it moved some heavy elements' by next to nothing, and Bi's in Bi₂Se₃ by over half.", "The gradients are those of the magnetic state, whose order, uneven filling of the orbitals or slight distortion can give a site a gradient or an asymmetry that the structure's symmetry forbids. Where it makes a site's atoms differ, the largest is given. An NQR line leaves out the hyperfine field of that order, which would split it."], "caution": "Some of these results are doubtful; see the notes after them.", "values": {"sites": {"Y1": {"Vzz_1e21_V_per_m2": 0.67, "asymmetry": 0.0}, "Y2": {"Vzz_1e21_V_per_m2": 0.86, "asymmetry": 0.0}, "Y3": {"Vzz_1e21_V_per_m2": 2.16, "asymmetry": 0.0}, "Ru": {"Vzz_1e21_V_per_m2": 5.11, "asymmetry": 0.0, "isotope": "101Ru", "quadrupole_coupling_size_MHz": 56.9, "highest_NQR_line_MHz": 17.1}, "In1": {"Vzz_1e21_V_per_m2": -10.2, "asymmetry": 0.0, "Vzz_axis": "along c", "isotope": "115In", "quadrupole_coupling_size_MHz": 191, "highest_NQR_line_MHz": 31.9}, "In2": {"Vzz_1e21_V_per_m2": -6.85, "asymmetry": 0.0, "Vzz_axis": "along c", "isotope": "115In", "quadrupole_coupling_size_MHz": 128, "highest_NQR_line_MHz": 21.3}}}, "structure": {"cell": {"a": 3.501, "c": 20.464}, "sites": [["Y", "1a", 0, 0, 0], ["Y", "2g", 0, 0, 0.21], ["Y", "2g", 0, 0, 0.4205], ["Ru", "1d", 0.5, 0.5, 0.5], ["In", "2h", 0.5, 0.5, 0.1048], ["In", "2h", 0.5, 0.5, 0.3131]], "relaxed_in": "r²SCAN", "starting_structure": "a calculated one from the Alexandria database"}, "ground_state": {"method": "r²SCAN", "program": "dft", "energy_above_hull_meV_per_atom": 19, "magnetic_order": "antiferromagnetic"}, "notes_on_the_results": {"notes": ["By Löwdin's projections, In1's p orbital along the axis of Vzz holds 0.90 electrons, and the two across it 0.73 each on average; In2's p orbital along the axis of Vzz holds 0.88 electrons, and the two across it 0.74 each on average. These counts move charge from anions to cations, so they compare only between sites with like neighbours, and to about 0.03 electron. In our tests an imbalance of under 0.2 electron followed the gradient poorly.", "At Y1, Y2, Y3 and Ru, a coarser mesh of k-points may change the gradient by up to a quarter, or by 0.04 × 10²¹ V/m² where it is small.", "The remaining notes are on the crystal's structure and ground state.", "DFT often gives a metal weak moments that the real one lacks, so this one's may not be real."]}, "run_times": {"this_property": ["r²SCAN single point with electric field gradients, 2 runs (20 atoms, spin-polarised): 47 s (196 k-points) and 78 s (392 k-points) on 16 vCPUs (AMD EPYC).", "r²SCAN single point (20 atoms, 196 k-points, spin-polarised): 77 s on 16 vCPUs (AMD EPYC).", "Together these used 54 vCPU-minutes."]}}